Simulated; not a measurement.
{"formula": "Ba6AgAs", "space_group": "P-31c", "property": "magnetic ground state among collinear orders", "method": {"name": "r²SCAN", "program": "dft", "known_error": "On metals with no moment on V to Ni or in an f shell in our tests, it told rightly whether a magnet has a net moment or is an antiferromagnet in 4 of 7, gave moments to 7 of 18 that have no magnetic order, and made weak magnets' moments several times too large. Its competing phases and elements may have used any of our builds. Put on one zero, their energies agreed within 0.13 meV per atom in nine of ten, but about one magnetic run in fifty ended in another state."}, "notes": ["The moments are spins alone, and a site's is that within a sphere whose radius is about 0.4 of its atom's shortest bond.", "r²SCAN can give a metal moments that are too large, or that the real one lacks, and can choose the wrong order."], "caution": "Some of these results are doubtful; see the notes after them.", "values": {"magnetic_order": "ferromagnetic", "kind_of_order_is_decided_in_this_method": false, "net_moment_μB_per_formula_unit": 0.05, "magnetisation_T": 0.001, "site_moments_μB": {"Ag": -0.09}, "spin_polarisation_at_fermi_level_percent": -63, "list_of_orders": [{"order": "parallel spins", "energy_meV_per_magnetic_atom": 0}, {"order": "no moments", "energy_meV_per_magnetic_atom": 172}]}, "structure": {"cell": {"a": 8.114, "c": 15.636}, "sites": [["Ba", "12i", 0.0009, 0.3223, 0.6235], ["Ag", "2c", "1/3", "2/3", 0.25], ["As", "2b", 0, 0, 0]], "relaxed_in": "r²SCAN", "starting_structure": "a calculated one from the Alexandria database"}, "ground_state": {"method": "r²SCAN", "program": "dft", "energy_above_hull_meV_per_atom": null}, "notes_on_the_results": {"notes": ["By their coarse meshes of k-points, the list's energies can be several meV off.", "The polarisation is averaged over about 0.1 eV, and is negative since it favours the minority spin.", "The magnetic order is undecided, since no order with opposed spins was tried. The values are for parallel spins.", "This is the lowest state found from two collinear starts. The list's distances and energies, per Ag, are from rougher runs with fewer k-points, on the structure relaxed from parallel spins. With the two compared states relaxed and with the full k-points, the best other state lies 161 meV per Ag higher."]}}